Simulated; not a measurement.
{"formula": "KAuZrSe3", "space_group": "P2_1/m", "property": "orbital make-up of the electronic states", "method": {"name": "r²SCAN+rVV10, with Löwdin's projections of the states", "program": "our DFT code", "known_error": "In our tests on 61 crystals, our DFT code and VASP agreed within 0.05 eV on a centre and 1 point on a share nine times in ten, but another choice of orbitals often changes a share by 10 to 60% of itself, and typically moves a centre by 0.1 eV, or by 0.3 for an early metal's d and 0.7 for a metal's p."}, "notes": ["Our DFT code projects the states on free atoms' orbitals, made orthogonal by Löwdin's method, and our own script averages over energy, so counts and shares are approximate.", "A shell's centre is the mean energy of the middle 80% of its filled states, over all its element's atoms, and its marks are the means around their 10% and 90% points. Its count includes its share of the bonds, so a formally empty shell has one too.", "Energies are from the valence-band top, and states are counted down to −12 eV, or −17 for K 3p, Zr 4d and Se 4p. A shell may have gaps between its marks, so its centre is a mean and needn't be a level. Weight in a distant band can pull a mark far out, and the centre too.", "The shares of the highest filled and the lowest empty state are means over any states that are degenerate with them. Those within 0.3 eV can differ, since a flatter band nearby can outweigh that state.", "The rest of the states lies in shells that aren't named, such as most elements' outer s, or in no orbital, as between the atoms. Most metals' empty p shells aren't projected on, so their neighbours' counts and shares take in part of that weight.", "These states are calculated without spin–orbit coupling, which would split Au 5d and Se 4p."], "caution": "The crystal's structure or ground state is in some doubt; see the notes after the results.", "structure": {"cell": {"a": 8.162, "b": 3.931, "c": 9.975, "beta": 110.01}, "sites": [["K", "2e", 0.2517, 0.25, 0.2874], ["Au", "2e", 0.0758, 0.25, 0.6097], ["Zr", "2e", 0.6937, 0.25, 0.1661], ["Se", "2e", 0.0918, 0.25, 0.8684], ["Se", "2e", 0.5521, 0.25, 0.8703], ["Se", "2e", 0.721, 0.25, 0.4387]], "relaxed_in": "r²SCAN+rVV10", "starting_structure": "a calculated one from the Alexandria database"}, "values": {"filled_shells": {"K 3p": {"electrons_per_atom": 6.0, "centre_eV": -14.13, "lower_mark_eV": -14.3, "upper_mark_eV": -13.7}, "Au 5d": {"electrons_per_atom": 9.6, "centre_eV": -4.35, "lower_mark_eV": -5.7, "upper_mark_eV": -1.9}, "Zr 4d": {"electrons_per_atom": 2.7, "centre_eV": null, "lower_mark_eV": null, "upper_mark_eV": -1.5}, "Se 4p": {"electrons_per_atom": 4.7, "centre_eV": -2.92, "lower_mark_eV": -5.2, "upper_mark_eV": -1.1}}, "shares_within_0.3_eV_of_the_valence_band_top_percent": {"Se 4p": 71, "Au 5d": 20, "Zr 4d": 8, "the rest": 2}, "shares_within_0.3_eV_of_the_conduction_band_bottom_percent": {"Zr 4d": 76, "Se 4p": 11, "Au 5d": 2, "the rest": 11}, "shares_of_the_highest_filled_state_percent": {"Se 4p": 73, "Au 5d": 19, "Zr 4d": 7, "the rest": 1}, "shares_of_the_lowest_empty_state_percent": {"Zr 4d": 78, "Se 4p": 9, "Au 5d": 1, "the rest": 11}}, "ground_state": {"method": "r²SCAN+rVV10", "program": "our DFT code", "energy_above_hull_meV_per_atom": 7, "magnetic_order": "none"}, "notes_on_the_results": {"notes": ["Part of Zr 4d lies far down, among the s bands, which pull its lower mark down to −9.3 eV, and can pull its centre too, which comes out at −3.38 eV, so neither is given as a value.", "The highest energy at which K 3p holds most of the states is −13.96 eV, with no empty range between that and the next filled states.", "The remaining notes are on the crystal's structure and ground state.", "At its size, the gap in r²SCAN+rVV10 is typically 20 to 40% too narrow, by our tests, and can be under half the real one."]}, "run_times": {"this_property": ["Our DFT code, r²SCAN+rVV10 single point with density of states (12 atoms, 96 k-points, 672-point k-mesh for the density of states): 39 s on 16 vCPUs (Intel Xeon)."]}}